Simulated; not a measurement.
{"formula": "Sr2Pt4Al3Sn", "space_group": "P-4m2", "property": "electric field gradients and quadrupole couplings", "method": {"name": "r²SCAN", "program": "dft", "known_error": "These runs use's own PAW data, which differ from the ground state's."}, "notes": ["The gradients are for atoms at rest. Vzz is the tensor's principal value of largest size. A coupling is the size of eQVzz/h, for the isotope's tabulated quadrupole moment Q (Stone, IAEA, INDC(NDS)-0833, 2021). A site's number counts its element's sites in the structure's order.", "Spin–orbit coupling is left out, which can move the gradients at and beside Pt and Sn. In our tests it moved some heavy elements' by next to nothing, and Bi's in Bi₂Se₃ by over half."], "caution": "Some of these results are doubtful; see the notes after them.", "values": {"sites": {"Sr": {"Vzz_1e21_V_per_m2": 2.39, "asymmetry": 0.35, "isotope": "87Sr", "quadrupole_coupling_size_MHz": 17.6, "highest_NQR_line_MHz": 2.9}, "Pt1": {"Vzz_1e21_V_per_m2": 24.3, "asymmetry": 0.0, "Vzz_axis": "along c"}, "Pt2": {"Vzz_1e21_V_per_m2": 23.6, "asymmetry": 0.0, "Vzz_axis": "along c"}, "Pt3": {"Vzz_1e21_V_per_m2": 8.69, "asymmetry": 0.07, "Vzz_axis": "at right angles to c"}, "Al1": {"Vzz_1e21_V_per_m2": -0.31, "asymmetry": 0.0, "isotope": "27Al", "quadrupole_coupling_size_MHz": 1.1, "highest_NQR_line_MHz": 0.33}, "Al2": {"Vzz_1e21_V_per_m2": -1.33, "asymmetry": 0.02, "isotope": "27Al", "quadrupole_coupling_size_MHz": 4.73, "highest_NQR_line_MHz": 1.42}, "Sn": {"Vzz_1e21_V_per_m2": -3.66, "asymmetry": 0.0}}}, "structure": {"cell": {"a": 4.491, "c": 10.173}, "sites": [["Sr", "2g", 0, 0.5, 0.2396], ["Pt", "1a", 0, 0, 0], ["Pt", "1b", 0.5, 0.5, 0], ["Pt", "2g", 0, 0.5, 0.6384], ["Al", "1c", 0.5, 0.5, 0.5], ["Al", "2g", 0, 0.5, 0.8843], ["Sn", "1d", 0, 0, 0.5]], "relaxed_in": "r²SCAN", "starting_structure": "a calculated one from the Alexandria database"}, "ground_state": {"method": "r²SCAN", "program": "dft", "energy_above_hull_meV_per_atom": 41, "magnetic_order": "none"}, "notes_on_the_results": {"notes": ["By Löwdin's projections in the DFT code, Pt1's d orbitals hold 9.12 electrons, and dxy + dx²−y² − (dxz + dyz)/2 − dz² is −0.09, with z along the axis of Vzz; Pt2's d orbitals hold 9.12 electrons, and dxy + dx²−y² − (dxz + dyz)/2 − dz² is −0.09, with z along the axis of Vzz; Pt3's d orbitals hold 9.08 electrons, and dxy + dx²−y² − (dxz + dyz)/2 − dz² is −0.01, with z along the axis of Vzz. These counts move charge from anions to cations, so they compare only between sites with like neighbours, and to about 0.03 electron. A positive imbalance makes Vzz more positive, but uneven p orbitals, which aren't counted, often outweigh it.", "The gradient at Pt1, Pt2 and Pt3 is what is left of large parts that cancel.", "At Sr, Al1, Al2 and Sn, a coarser mesh of k-points may change the gradient by up to a quarter, or by 0.04 × 10²¹ V/m² where it is small.", "We haven't compared a gradient at Pt1, Pt2 and Pt3 with measurement, so the known error doesn't cover it."]}, "run_times": {"this_property": ["r²SCAN single point with electric field gradients (10 atoms, 1,960 k-points): 3.0 min on 4 vCPUs (Intel Xeon).", "r²SCAN single point with electric field gradients on a coarser k-mesh as a check (10 atoms, 968 k-points): 65 s on 4 vCPUs (Intel Xeon).", "r²SCAN single point (10 atoms, 432 k-points): 33 s on 4 vCPUs (AMD EPYC).", "Together these used 19 vCPU-minutes."]}}